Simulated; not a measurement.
{"formula": "Cu2CdGeS4", "space_group": "Pmn2_1", "property": "the gap's shift by zero-point motion and by warming, and its slope", "method": {"name": "the gap with temperature, starting from the crystal as relaxed in r²SCAN", "program": "VASP 6.6.1; our DFT code; the learned potential PET-OMAD; the learned potential PET-MAD", "settings": {"functional": "r2SCAN"}, "run_in": "r²SCAN", "by_quantity": ["band gap: r²SCAN's gap plus its shift to 300 K, by r²SCAN's harmonic phonons, and in part a learned potential's expansion of a structure that it relaxed and DFT didn't", "slope of the gap with temperature, zero-point shift of the gap: r²SCAN's harmonic phonons, and in part a learned potential's expansion of a structure that it relaxed and DFT didn't"], "in_general": "Second-order perturbation theory (Allen, Heine and Cardona, non-adiabatic) shifts the ground state's band edges by PBEsol's or r²SCAN's harmonic phonons, corrected for long polar waves. Thermal expansion comes from a learned potential, which relaxes the crystal itself, and its effect from the ground state's method. Anharmonicity, spin–orbit coupling and excitons are omitted. PBE's zero-point shifts mostly lie within 25% of measured ones (Miglio and others, 2020), and slopes are usually too gentle. A run that names no functional takes r²SCAN where the tool allows that for the crystal, and otherwise PBEsol. In our tests on 15 crystals, r²SCAN's zero-point shifts were 40% over measured ones at the median. PBEsol's shifts are ABINIT's or Quantum ESPRESSO 7.5's, with our own pseudopotentials. r²SCAN's are VASP's, from displaced supercells. Our scripts join the sums and work out α, the expansion, supercells' force constants and, outside ABINIT, the longest waves."}, "caution": "Some of these results are doubtful; see the notes after them.", "structure": {"cell": {"a": 7.698, "b": 6.536, "c": 6.293}, "sites": [["Cu", "4b", 0.2494, 0.172, 0], ["Cd", "2a", 0, 0.3423, 0.498], ["Ge", "2a", 0, 0.6776, 0.9958], ["S", "2a", 0, 0.3451, 0.9027], ["S", "2a", 0, 0.7047, 0.3523], ["S", "4b", 0.2304, 0.8449, 0.863]], "relaxed_in": "r²SCAN", "starting_structure": "a measured one from the Crystallography Open Database"}, "values": {"zero-point_shift_of_the_gap_with_r²SCAN's_phonons_in_meV": -86, "shift_of_the_gap_at_300_K_from_the_static_crystal's_with_r²SCAN's_phonons_in_meV": -130, "change_of_the_gap_with_temperature_near_300_K_with_r²SCAN's_phonons_in_meV/K": -0.278, "change_of_the_gap_with_temperature_near_300_K_at_a_fixed_lattice_with_r²SCAN's_phonons_in_meV/K": -0.156, "zero-point_shift_of_the_gap_at_a_fixed_lattice_with_r²SCAN's_phonons_in_meV": -57, "shift_of_the_gap_at_300_K_at_a_fixed_lattice_with_r²SCAN's_phonons_in_meV": -82, "band_gap_at_300_K_with_r²SCAN's_phonons_in_eV": 0.68, "Fröhlich_coupling_α_of_the_more_strongly_coupled_carrier_with_r²SCAN's_phonons": 0.6}, "notes_on_the_results": {"notes": ["The gap with temperature, by the non-adiabatic theory of Allen, Heine and Cardona in VASP, with r²SCAN's electrons and harmonic phonons in the ground state's own cell. Between the ground state's band edges this calculation has a gap of 0.81 eV.", "At a fixed lattice, zero-point motion moves the valence edge (at Γ) by +19 meV and the conduction edge (at Γ) by −38, and so the gap by −57. At 300 K these are +13, −69 and −82 meV.", "For comparison, the long-range field of polar phonons alone would bind a hole by 19 meV (α = 0.6, with ⟨√m⟩² = 0.9 electron masses), and an electron by 8 meV (α = 0.26, with ⟨√m⟩² = 0.15 electron masses). That is Fröhlich's αħω, with ε∞ = 7.8, ε₀ = 10.3 and a mean polar phonon of 31 meV. The Born charges and ε∞ are by perturbation theory in our DFT code, with r²SCAN.", "The phonons' mean energy is 25 meV. The atoms' root mean square displacements along one axis at 0 and 300 K are, in pm: S 5.0 and 9.6; Cu 5.4 and 12.6; Ge 4.1 and 8.7; Cd 4.6 and 12.0.", "The thermal expansion is by the quasi-harmonic approximation to first order, in the learned potential PET-OMAD, on a structure that the potential relaxed and DFT didn't. Put on the ground state's own cell, it changes the volume by +0.63% at 0 K and +1.07% at 300 K, by which temperature it has changed a by +0.49%, b by +0.06% and c by +0.52%. In r²SCAN that moves the gap by −28 and −49 meV, with a slope of −0.121 meV/K near 300 K. A second learned potential, PET-MAD, gives its own expansion, likewise of a structure that it relaxed, by which the gap in r²SCAN moves by −27 and −47 meV, with a slope of −0.120 meV/K. Such potentials' expansions are typically 10 to 20% off measurement, and they often err on which axis expands more.", "In all, the gap lies −86 meV from the static crystal's at 0 K, and −130 meV at 300 K. Near 300 K it changes by −0.278 meV/K: −0.156 by vibrations and −0.121 by expansion. With r²SCAN's static gap of 0.81 eV, that leaves 0.68 eV at 300 K.", "The phonons were calculated in one supercell, of 64 atoms and with one wave vector for its electrons, and interpolated to a mesh of 10×12×12, with a correction for longer polar waves. Halving that mesh moves the shifts at 0 and 300 K by 9 and 4 meV, and the slope by 0.02 meV/K. The interpolation has the atoms' dipoles but not their quadrupoles, which overstates the piezoelectric coupling to sound, and can steepen the gap's fall by a few hundredths of a meV/K."], "on_the_method": {"caveats": ["A second learned potential, PET-MAD, gives its own expansion, likewise of a structure that it relaxed, by which the gap in r²SCAN moves by −27 and −47 meV, with a slope of −0.120 meV/K. Such potentials' expansions are typically 10 to 20% off measurement, and they often err on which axis expands more."]}}, "run_times": {"this_calculation": ["Our DFT code, r²SCAN single point, 8 runs (16 atoms): from 21 s (72 k-points) to 35 s (120 k-points) on 4 vCPUs (AMD EPYC), summing to 3.6 min.", "Our DFT code, r²SCAN DFPT permittivity and Born charges with their ground state (16 atoms, 72 k-points, 504-point k-mesh for the density and further k-points of its own for the field's response): 3.6 min on 16 vCPUs (AMD EPYC).", "The learned potential PET-OMAD, relaxation, and quasi-harmonic phonons in supercells (16-atom unit cell): 2.5 min on 4 vCPUs (AMD EPYC).", "Our DFT code, r²SCAN single point with band energies, 7 runs (16 atoms, 72 k-points, bands at 47 k-points): 10 to 43 s each on 16 vCPUs, summing to 2.3 min.", "The learned potential PET-MAD, relaxation, and quasi-harmonic phonons in supercells (16-atom unit cell): 3.2 min on 4 vCPUs (Intel Xeon)."]}}